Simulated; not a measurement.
{"material": "amorphous Ti₁₀Te₉₀ oxide", "nominal_atomic_percent": {"O": 66.67, "Te": 30.0, "Ti": 3.33}, "how_its_cells_were_made": "The learned potential PET-MAD-S 1.6 cooled 6 melts of about 100 atoms (starting temperature 2700 to 3000 K) at 60 to 65 K/ps, with its pressure corrected to DFT's, to 45% of their starting temperature, and then to 300 K in a few ps. VASP, in r²SCAN+rVV10 without spin, then relaxed each glass's atoms and volume at 0 K. Springs kept the hot anions from pairing. So fast a quench leaves more disorder than a real glass has, and the composition may really crystallise or unmix.", "cells": 5, "density": {"method": "The volume that VASP's r²SCAN+rVV10 gave after the learned potential's quench.", "known_error": "It was 4% from the measured density (root mean square) in 45 oxide glasses and dense films.", "g_per_cm3": 5.3}, "thermal_conductivity": {"method": "Calculated by the harmonic theory of Allen and Feldman, in r²SCAN+rVV10 without spin, by our plane-wave PAW DFT code. That relaxed each cell's atoms again at its volume, to 0.003 eV/Å, and found its force constants by perturbation theory, at 500 eV and Γ. They were interpolated to 4×4×4 wavevectors, with the long-ranged forces of the Born charges. A mode's diffusivity sums its couplings to the others by the heat flux, and we gave that sum's delta function a Gaussian's standard deviation of 0.92 to 0.94 meV, which is four spacings of the lower half of the modes. The modes have Bose–Einstein statistics, and the structure is frozen at every temperature. Anharmonicity, the long free paths of sound waves, any electrons' heat and a film's interfaces are left out.", "known_error": "It usually reads low, and it failed its check on films. For about 55 bulk oxide glasses at room temperature, it gave a median 0.8 of the measured value, and 0.65 to 1.1 for eight in ten. About a quarter of those were measured as diffusivities, which we multiplied by our own heat capacities. For 19 oxide and nitride films the median was 0.8 too, but that range was 0.5 to 1.6, and it predicted the changes between one laboratory's films no better than assuming none. In–Zn and In–Ga–Zn oxides read 0.45 to 0.75, and no oxide of Hf or Zr could be checked. Other temperatures are nearly unchecked, and the cold values can be much lower still, as Si₃N₄'s was at 100 K.", "numerical_tests": "In tests on three to fourteen oxide cells each, other k-points, a higher cutoff or HSE06 moved the value at 300 K by under 2%. Twice the atoms moved Al₂O₃'s by 2%, and SiO₂'s by −1 ± 8%. VASP's force constants, with our own sum, agreed within 3% in two cells.", "cautions": ["Some of these results are doubtful; see the notes after them."], "at_300_k_w_per_m_k": 0.514, "its_standard_error_over_the_cells": 0.01, "by_cell_at_300_k_w_per_m_k": {"1": 0.537, "2": 0.49, "3": 0.483, "4": 0.522, "5": 0.535}, "thermal_diffusivity_at_300_k_mm2_per_s": 0.251, "by_temperature_w_per_m_k": {"100 K": 0.294, "150 K": 0.379, "200 K": 0.439, "250 K": 0.482, "300 K": 0.514, "400 K": 0.554, "500 K": 0.577, "600 K": 0.591}, "notes_on_the_results": {"cautions": ["In cells 3 and 4, some interpolated modes away from Γ are imaginary, and are left out."]}}, "minimum_thermal_conductivity": {"method": "Cahill and Pohl's formula, for comparison, with the speeds of sound from Voigt's averages of VASP's r²SCAN+rVV10 elastic constants. For those a learned potential proposed how the ions follow a strain.", "known_error": "For about 75 oxides and nitrides, the value at 300 K was a median 1.0 times the measured one, and 0.7 to 1.6 for eight in ten. Such cells' Young's moduli average about a fifth under the measured ones, so the speeds are probably a tenth low.", "longitudinal_and_transverse_speeds_km_per_s": [3.16, 1.8], "at_300_k_w_per_m_k": 0.57, "at_high_temperature_w_per_m_k": 0.6}, "thermodynamics": {"method": "Our harmonic sums over the same r²SCAN+rVV10 modes of our DFT code, at constant volume.", "known_error": "They weren't checked against measurements. They leave out anharmonicity, expansion, the glass transition and the configurational entropy.", "heat_capacity_j_per_g_k": {"100 K": 0.189, "150 K": 0.262, "200 K": 0.316, "250 K": 0.356, "300 K": 0.385, "400 K": 0.424, "500 K": 0.445, "600 K": 0.459}, "vibrational_entropy_at_300_k_j_per_k_and_mole_of_atoms": 23.9, "zero_point_energy_mev_per_atom": 62.3}, "vibrations": {"method": "Our sums over the same harmonic r²SCAN+rVV10 modes and Allen–Feldman diffusivities of our DFT code, with the cells pooled. A participation ratio is 1 where all atoms share a mode's energy equally.", "known_error": "They weren't checked against measurements. In four cells of various glasses, VASP's wavenumbers agreed within about 5 cm⁻¹ (root mean square). So small a cell describes the lowest band poorly, and overstates a localised mode's participation ratio.", "columns": ["per cent of the modes", "their mean diffusivity in mm²/s", "per cent of the conductivity at 300 K", "their mean participation ratio at Γ", "per cent of the infrared intensity at Γ, by the Born charges of every cell"], "by_wavenumber_per_cm": {"0 to 50": [5.1, 0.51, 13.2, 0.28, 0.6], "50 to 100": [11.0, 0.319, 17.6, 0.31, 2.0], "100 to 150": [10.0, 0.264, 13.0, 0.37, 3.2], "150 to 200": [9.8, 0.225, 10.6, 0.4, 4.8], "200 to 250": [9.1, 0.223, 9.4, 0.38, 6.4], "250 to 300": [7.8, 0.234, 8.1, 0.36, 7.9], "300 to 350": [7.0, 0.23, 6.8, 0.32, 8.9], "350 to 400": [6.2, 0.218, 5.3, 0.27, 7.3], "400 to 450": [5.1, 0.171, 3.2, 0.19, 5.1], "450 to 500": [3.9, 0.14, 1.8, 0.12, 5.3], "500 to 550": [2.7, 0.117, 1.0, 0.1, 5.2], "550 to 600": [3.6, 0.145, 1.5, 0.14, 13.3], "600 to 650": [5.0, 0.206, 2.6, 0.2, 13.2], "650 to 700": [3.8, 0.239, 2.0, 0.21, 6.5], "700 to 750": [3.7, 0.274, 2.0, 0.22, 5.2], "750 to 800": [3.9, 0.206, 1.5, 0.17, 3.8], "800 to 850": [1.7, 0.13, 0.4, 0.09, 1.2], "850 to 900": [0.5, 0.017, 0.0, 0.06, 0.3], "900 to 950": [0.1, 0.008, 0.0, 0.03, 0.1]}}, "dielectric_response": {"method": "Perturbation theory in r²SCAN+rVV10 by our DFT code, on a shifted 2×2×2 mesh, with the ions' part from the harmonic modes at Γ. One soft mode can dominate that part in a cell, so these are medians over every cell.", "known_error": "These weren't themselves checked against measurements. In 356 oxide cells both constants were a median 2% above those of a method in VASP, whose static constant erred by about 25% against measured oxides. That one was 1.6 to 1.8 times too high for five of nine films with much La or Zr, and only 0.4 to 0.6 of the four highest measured constants, those of Nb₂O₅, SrTa₂O₆, LaLuO₃ and a bismuth borate.", "electronic_dielectric_constant": 4.62, "static_dielectric_constant": 27.0, "mean_born_charges_e": {"O": -2.24, "Te": 4.38, "Ti": 5.1}}, "notes_on_the_results": {"remarks": ["One melt gave no relaxation. The relaxation stalled."]}, "run_times": ["r²SCAN+rVV10 relaxation, perturbation theory with a field and Allen–Feldman sums in our DFT code, 5 runs (99 to 102 atoms): 713 to 828 s each on 16 vCPUs (AMD EPYC)."]}